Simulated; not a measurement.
{"formula": "SrYAuS3", "space_group": "Cmcm", "property": "refractive index and optical absorption", "method": {"name": "r²SCAN by independent particles, moved to HSE06's gap, without excitons, local fields, phonons or spin–orbit coupling", "program": "dft", "known_error": "In our tests on 54 crystals with direct gaps over 1.2 eV, it missed the refractive index measured below the gap by 3% on average, while Abbe numbers were about a quarter too high, and absorption near the edge was often only half the measured."}, "notes": ["If p, d or f levels of Au form a band edge, spin–orbit coupling mixes them, which can shrink the spread between polarisations.", "The onsets share the error of HSE06's gap. In our tests on 150 semiconductors to which it gave 1 to 4 eV, HSE06 missed the measured gap by 0.3 eV on average, and was up to about 1 eV too narrow in ionic ones.", "The remaining notes are on the crystal's structure and ground state.", "The gap in r²SCAN is typically 20 to 30% too narrow, by our tests."], "structure": {"cell": {"a": 4.013, "b": 13.273, "c": 10.311}, "sites": [["Sr", "4c", 0, 0.2484, 0.25], ["Y", "4a", 0, 0, 0], ["Au", "4c", 0, 0.5347, 0.25], ["S", "4c", 0, 0.9135, 0.25], ["S", "8f", 0, 0.3597, 0.5542]], "relaxed_in": "r²SCAN", "starting_structure": "a calculated one from the Open Quantum Materials Database"}, "values": {"refractive_index_at_long_wavelengths": 2.53, "electronic_permittivity": 6.42, "refractive_index_at_589_nm": 2.71, "refractive_index_at_589_nm_by_polarisation": {"along a": 2.72, "along b": 2.67, "along c": 2.74}, "birefringence_at_long_wavelengths": 0.055, "birefringence_at_589_nm": 0.069, "abbe_number": null, "onset_of_direct_absorption_at_1_per_μm_eV": 2.68, "onset_above_band_gap_eV": 0.11, "onset_of_direct_absorption_at_10_per_μm_eV": 3.53, "direct_absorption_at_589_nm_per_μm": 0, "efficiency_of_an_ideal_solar_cell_0.5_μm_thick_by_direct_absorption_percent": 8.9}, "ground_state": {"method": "r²SCAN", "program": "dft", "energy_above_hull_meV_per_atom": 90, "magnetic_order": "none"}, "notes_on_the_results": {"notes": ["Every transition is moved up by 0.56 eV, which makes the least direct gap 2.58 eV, as in HSE06. That is also its band gap, to within 0.02 eV.", "The transition across r²SCAN's least direct gap, at Γ, is allowed: its Kane energy 2|p|²/m is 1.18 eV, as a mean over polarisations (3.5 along a, 0.00 along b and 0.00 along c). Another strong transition lies only 0.06 eV higher, and isn't counted.", "Some polarisation reaches 1 per μm at 2.61 eV, and at 2.85 eV all of them do, a spread of 0.24 eV. By axis, it is first reached at 2.61 eV along a, 2.85 eV along b and 2.67 eV along c.", "Up to 10 eV, the mean ε₂, smoothed by 0.1 eV, has peaks of 11 at 4.6 eV and 7.2 at 8.2 eV.", "The mean index rises by 0.1884 from 656 to 486 nm, for an Abbe number of 9.1, which doesn't count, since the crystal absorbs at or near those wavelengths.", "Sunlight (AM1.5G) offers 5.3 mA/cm² above the band gap of 2.57 eV, of which a film 500 nm thick on a mirror, with no reflection at its front, absorbs 4.3. With only the radiative loss of a perfect absorber with that gap, a film's efficiency would be 8.9%."]}, "run_times": {"this_property": ["HSE06 single point with band energies (12 atoms, 48 k-points, bands at 1 k-point): 20 s on 16 vCPUs (AMD EPYC).", "r²SCAN single point with independent-particle optics (12 atoms, 80 k-points, 40-point k-mesh for the optics, 130 bands, k·p interpolation between the k-points): 76 s on 4 vCPUs (AMD EPYC).", "r²SCAN single point with independent-particle optics (12 atoms, 80 k-points, 1 k-point for the optics, 41 empty bands): 19 s on 4 vCPUs (AMD EPYC).", "Together these used 12 vCPU-minutes."]}}